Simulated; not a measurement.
{"formula": "La2AgGaTe5", "space_group": "Cmc2_1", "property": "Bader charges", "method": {"name": "r²SCAN+rVV10, with Bader's analysis of the density", "program": "our DFT code", "known_error": "In our tests on over 100 crystals, our DFT code's and VASP's mean charges of an element differed by 0.01 e in the median, and by about 0.3 e at most, in perchlorates, where our DFT code's match a calculation with all the electrons."}, "notes": ["Sites are numbered by element in the order of the structure's list, and are given only where an element's atoms differ by 0.05 e or more.", "A Bader charge is not an oxidation state: in a salt it's usually smaller, and in an alloy it also counts how the atoms share the space.", "Our own script averages the atoms' charges, and gives any maximum of the density on a bond between two like atoms of a non-metal or metalloid to those atoms.", "The values leave out spin–orbit coupling.", "The remaining notes are on the crystal's structure and ground state.", "r²SCAN+rVV10 puts Cu's and Ag's filled d levels too high, so such a compound's gap is typically 0.6 to 1.1 eV too narrow, and can close."], "structure": {"cell": {"a": 4.332, "b": 19.731, "c": 12.774}, "sites": [["Ag", "4a", 0, 0.2228, 0], ["La", "4a", 0, 0.1185, 0.3383], ["La", "4a", 0, 0.1283, 0.7224], ["Ga", "4a", 0, 0.4282, 0.5674], ["Te", "4a", 0, 0.0415, 0.9557], ["Te", "4a", 0, 0.2879, 0.3511], ["Te", "4a", 0, 0.3132, 0.6675], ["Te", "4a", 0, 0.3638, 0.0272], ["Te", "4a", 0, 0.4982, 0.7433]], "relaxed_in": "r²SCAN+rVV10", "starting_structure": "a calculated one from the Alexandria database"}, "values": {"mean_charges_e": {"Ag": 0.23, "La": 1.72, "Ga": 0.67, "Te": -0.87}, "charges_of_unlike_sites_e": {"Te1": -0.65, "Te2": -0.91, "Te3": -0.79, "Te4": -1.05, "Te5": -0.94}, "mean_basin_volumes_Å3": {"Ag": 21.1, "La": 23.4, "Ga": 17.0, "Te": 37.6}}, "ground_state": {"method": "r²SCAN+rVV10", "program": "our DFT code", "energy_above_hull_meV_per_atom": 45, "magnetic_order": "none"}, "run_times": {"this_property": ["Our DFT code, r²SCAN+rVV10 single point with Bader charges (18 atoms, 80 k-points): 40 s on 16 vCPUs (AMD EPYC)."]}}